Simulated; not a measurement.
{"formula": "Pb2PdBr6", "space_group": "P2_1/c", "property": "relaxed structure and formation energy", "method": {"name": "r²SCAN+rVV10", "program": "dft", "known_error": "On compounds with a large volume per atom in our tests, it missed measured formation enthalpies by 0.06 eV per atom and volumes by 1.7% on average. Its competing phases and elements may have used any of our builds. Put on one zero, their energies agreed within 0.13 meV per atom in nine of ten, but about one magnetic run in fifty ended in another state."}, "notes": ["A learned potential took the relaxation's first steps, and DFT finished it. No distortion of lower symmetry was looked for, except any that an order of spins or orbitals brings, so the crystal may be unstable against one.", "The values with spin–orbit coupling rest on a further run, with no atom moved. All the others leave it out. In our tests on four compounds of Pb, formation energies lay 0.12 eV per atom below measured enthalpies on average without the coupling, and 0.03 below with it.", "The hull is built from a list of measured and predicted phases of these elements, in the same method. Most of those were relaxed by a learned potential and then loosely by DFT, which in a few left the potential's cell as it was.", "In our tests the cohesive energies of 22 transition metals missed by 0.4 eV per atom on average, and a compound carries its elements' errors in proportion.", "Without spin–orbit coupling, which lowers free atoms of Tl, Pb, Bi and Po, the cohesive energy is too high.", "A label such as Br1 counts that element's sites, in the structure's order.", "The formation energy is relative to fcc Pb, fcc Pd (ferromagnetic in r²SCAN+rVV10, unlike the real metal; the moments lower that metal by about 10 meV per Pd atom) and solid Br₂.", "Our list of phases has no other structure of this formula, so none was compared.", "In our tests on compounds of Rh, Ir, Pd, Pt or Au with oxygen or a halogen, the gap in r²SCAN+rVV10 was typically 30 to 50% narrower than HSE06's, which may itself be too wide."], "values": {"formation_energy_eV_per_atom": -0.836, "energy_above_hull_meV_per_atom": 1, "cohesive_energy_eV_per_atom": 3.01, "band_gap_eV": 1.34, "gap_is_direct": false, "least_direct_gap_eV": 1.43, "density_g_per_cm3": 6.35, "volume_Å3_per_atom": 29.07, "magnetic_order": "none", "formation_energy_with_spin_orbit_eV_per_atom": -0.769, "band_gap_with_spin_orbit_eV": 1.31, "least_direct_gap_with_spin_orbit_eV": 1.4, "dimensions_of_bonding": 3, "is_polar": false, "nearest_neighbours_Å": {"Pd–Br": 2.46, "Pb–Br": 2.97}, "neighbours": {"Pb": "8 Br at 2.97 to 3.53 Å [1 more Br at 3.96 Å]", "Pd": "6 Br (4 at 2.46 and 2 at 3.19 Å) [PdBr₄ square]", "Br1": "2 Pd at 2.46 and 3.19 Å and 3 Pb (1 at 3.24, 1 at 3.34 and 1 at 3.53 Å)", "Br2": "1 Pd at 2.46 Å and 2 Pb at 3.10 and 3.17 Å", "Br3": "3 Pb (1 at 2.97, 1 at 2.99 and 1 at 3.10 Å)"}, "lowest_mixture_of_other_formulas": [{"formula": "PbBr2", "space_group": "Pnma", "share_of_atoms": 0.667, "formation_energy_eV_per_atom": -1.055, "structure_is_from": "the Materials Project"}, {"formula": "PdBr2", "space_group": "P2_1/c", "share_of_atoms": 0.333, "formation_energy_eV_per_atom": -0.4, "structure_is_by_analogy": true}], "energy_above_that_mixture_meV_per_atom": 1}, "structure": {"cell": {"a": 9.493, "b": 6.612, "c": 8.338, "beta": 90.5}, "sites": [["Pb", "4e", 0.2771, 0.0459, 0.6174], ["Pd", "2a", 0, 0, 0], ["Br", "4e", 0.0537, 0.193, 0.3453], ["Br", "4e", 0.2452, 0.6156, 0.4737], ["Br", "4e", 0.4418, 0.1466, 0.327]], "relaxed_in": "r²SCAN+rVV10", "before_relaxation": {"source": "a calculated one from the Materials Project", "space_group": "P2_1/c", "cell": {"a": 9.676, "b": 6.762, "c": 8.328, "beta": 90.54}, "sites": [["Pb", "4e", 0.2809, 0.0448, 0.6211], ["Pd", "2a", 0, 0, 0], ["Br", "4e", 0.0601, 0.1989, 0.3497], ["Br", "4e", 0.2393, 0.62, 0.4746], ["Br", "4e", 0.4444, 0.1556, 0.3314]]}}, "notes_on_the_results": {"notes": ["Through its 8 Br, Pb shares a face with 1 Pd, edges with 4 Pb and 2 Pd, and corners with 6 Pb and 1 Pd. Through its 6 Br, Pd shares faces with 2 Pb, edges with 4 Pb, and corners with 2 Pb and 4 Pd (Pd–Br–Pd 141°).", "No moments survive from a start with parallel spins.", "The band gap is indirect, from a point near k = (0.12, 0.03, 0.17) to a point near k = (0.5, 0.47, 0). The least direct gap lies at a point near k = (0.5, 0.33, 0). Here k is in the reciprocal axes of the conventional cell."]}, "run_times": {"relaxation_and_ground_state": ["r²SCAN+rVV10 single point, 2 runs (18 atoms): 11 s (24 k-points, spin-polarised) and 11 s (72 k-points) on 16 vCPUs (AMD EPYC).", "r²SCAN+rVV10 single point (18 atoms, 18 k-points): 15 s on 4 vCPUs (AMD EPYC).", "r²SCAN+rVV10 relaxation (18 atoms, 24 k-points, 8 steps): 18 s on 16 vCPUs (AMD EPYC).", "r²SCAN+rVV10 single point with band energies, 3 runs (18 atoms, 24 k-points): from 8 s (bands at 15 k-points) to 21 s (bands at 74 k-points) on 16 vCPUs (AMD EPYC), summing to 43 s.", "r²SCAN+rVV10 single point with band energies (18 atoms, 24 k-points, bands at 5 k-points): 15 s on 4 vCPUs (AMD EPYC).", "r²SCAN+rVV10+SOC single point with band energies (18 atoms, 18 k-points, bands at 17 k-points): 27 s on 16 vCPUs (AMD EPYC).", "Together these used 31 vCPU-minutes."]}}